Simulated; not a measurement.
{"formula": "Sr2P2Se6", "space_group": "P2_1/c", "property": "refractive index and optical absorption", "method": {"name": "r²SCAN+rVV10 by independent particles, moved to HSE06's gap, without excitons, local fields, phonons or spin–orbit coupling", "program": "dft", "known_error": "In our tests on 54 crystals with direct gaps over 1.2 eV, it missed the refractive index measured below the gap by 3% on average, while Abbe numbers were about a quarter too high, and absorption near the edge was often only half the measured."}, "notes": ["The onsets share the error of HSE06's gap. In our tests on 150 semiconductors to which it gave 1 to 4 eV, HSE06 missed the measured gap by 0.3 eV on average, and was up to about 1 eV too narrow in ionic ones.", "Coordinates of k are in the reciprocal axes of the conventional cell.", "The remaining notes are on the crystal's structure and ground state.", "The gap in r²SCAN+rVV10 is typically 20 to 30% too narrow, by our tests."], "structure": {"cell": {"a": 6.984, "b": 7.794, "c": 11.883, "beta": 124.42}, "sites": [["Sr", "4e", 0.213, 0.1084, 0.2511], ["P", "4e", 0.1227, 0.6064, 0.0636], ["Se", "4e", 0.109, 0.1965, 0.9461], ["Se", "4e", 0.28, 0.6996, 0.959], ["Se", "4e", 0.3676, 0.0018, 0.7655]], "relaxed_in": "r²SCAN+rVV10", "starting_structure": "a measured one from the Crystallography Open Database"}, "values": {"refractive_index_at_long_wavelengths": 2.45, "electronic_permittivity": 6.01, "refractive_index_at_589_nm": 2.6, "refractive_index_at_589_nm_by_polarisation": {"along b": 2.55, "perpendicular to the bc plane": 2.6, "along c": 2.65}, "birefringence_at_long_wavelengths": 0.088, "birefringence_at_589_nm": 0.098, "abbe_number": 12, "onset_of_direct_absorption_at_1_per_μm_eV": 3.35, "onset_above_band_gap_eV": 0.17, "onset_of_direct_absorption_at_10_per_μm_eV": 3.51, "direct_absorption_at_589_nm_per_μm": 0, "efficiency_of_an_ideal_solar_cell_0.5_μm_thick_by_direct_absorption_percent": 2.2}, "ground_state": {"method": "r²SCAN+rVV10", "program": "dft", "energy_above_hull_meV_per_atom": 0, "magnetic_order": "none"}, "notes_on_the_results": {"notes": ["Every transition is moved up by 0.61 eV, which makes the least direct gap 3.18 eV, as in HSE06. That is also its band gap.", "The transition across r²SCAN+rVV10's least direct gap, at the zone-boundary point k = (0.5, 0, 0), is weak: its Kane energy 2|p|²/m is 0.23 eV, as a mean over polarisations. The first transition at that point whose mean Kane energy is 1 eV or more lies 0.27 eV higher.", "Some polarisation reaches 1 per μm at 3.24 eV, and at 3.37 eV all of them do, a spread of 0.14 eV. The first polarisation lies along b and the last at 8° from a, 90° apart.", "Up to 10 eV, the mean ε₂, smoothed, has peaks of 8.1 at 4.9 eV and 8.3 at 7.3 eV.", "Sunlight (AM1.5G) offers 1.1 mA/cm² above the band gap of 3.18 eV, of which a film 500 nm thick on a mirror, with no reflection at its front, absorbs 0.8. With only the radiative loss of a perfect absorber with that gap, a film's efficiency would be 2.2%."]}, "run_times": {"this_property": ["HSE06 single point with band energies (20 atoms, 24 k-points, bands at 4 k-points): 32 s on 32 vCPUs (AMD EPYC).", "r²SCAN+rVV10 single point with independent-particle optics, 2 runs (20 atoms, 36 k-points): 20 s (1 k-point for the optics, 62 empty bands) and 8.1 min (116 empty bands) on 16 vCPUs (AMD EPYC).", "Together these used 2.5 vCPU-hours."]}}